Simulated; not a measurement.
{"formula": "Y2Cu4ZnSi3", "space_group": "P-4m2", "property": "orbital make-up of the electronic states", "method": {"name": "r²SCAN, with Löwdin's projections of the states", "program": "our DFT code", "known_error": "In our tests on 61 crystals, our DFT code and VASP agreed within 0.05 eV on a centre and 1 point on a share nine times in ten, but another choice of orbitals often changes a share by 10 to 60% of itself, and typically moves a centre by 0.1 eV, or by 0.3 for an early metal's d and 0.7 for a metal's p."}, "notes": ["Our DFT code projects the states on free atoms' orbitals, made orthogonal by Löwdin's method, and our own script averages over energy, so counts and shares are approximate.", "A shell's centre is the mean energy of the middle 80% of its filled states, over all its element's atoms, and its marks are the means around their 10% and 90% points. Its count includes its share of the bonds, so a formally empty shell has one too.", "In our tests against measurement (in arXiv:1505.05245 and arXiv:2007.11150), r²SCAN put the d states of Zn and Cd 1.6 to 3.2 eV too high.", "Energies are from the Fermi level, and states are counted down to −12 eV, or −17 for Y 4d, Zn 3d and Si 3p. A shell may have gaps between its marks, so its centre is a mean and needn't be a level. Weight in a distant band can pull a mark far out, and the centre too.", "Densities of states are of both spins, and are converged to about 5%, except beside narrow peaks and in dips. Those at the Fermi level are averaged over about 0.1 eV, so beside a steep edge they take in its tail.", "The rest of the states lies in shells that aren't named, such as most elements' outer s, or in no orbital, as between the atoms. Most metals' empty p shells aren't projected on, so their neighbours' counts and shares take in part of that weight.", "The d shell of Y is wide enough to take in part of the neighbours' states, so its weight in the filled states and at the Fermi level can be too high."], "values": {"filled_shells": {"Y 4d": {"electrons_per_atom": 2.3, "centre_eV": -2.61, "lower_mark_eV": -7.5, "upper_mark_eV": -0.4}, "Cu 3d": {"electrons_per_atom": 9.7, "centre_eV": -3.77, "lower_mark_eV": -4.8, "upper_mark_eV": -2.6}, "Zn 3d": {"electrons_per_atom": 9.9, "centre_eV": -7.52, "lower_mark_eV": -7.7, "upper_mark_eV": -7.0}, "Si 3p": {"electrons_per_atom": 3.4, "centre_eV": -3.28, "lower_mark_eV": -6.1, "upper_mark_eV": -0.8}}, "states_at_the_fermi_level_per_eV_per_atom": 0.3, "mean_states_per_eV_per_atom_in_ranges_from_the_fermi_level": {"−1.5 to 0 eV": 0.45, "−0.3 to 0 eV": 0.33, "0 to 0.3 eV": 0.28, "0 to 1.5 eV": 0.24}, "shares_at_the_fermi_level_percent": {"Y 4d": 38, "Si 3p": 29, "Cu 3d": 13, "the rest": 19}, "states_at_the_fermi_level_per_eV_per_atom_of_its_element": {"Y 4d": 0.57, "Cu 3d": 0.1, "Zn 3d": 0.01, "Si 3p": 0.29}}, "structure": {"cell": {"a": 3.98, "c": 9.946}, "sites": [["Y", "2g", 0, 0.5, 0.2445], ["Cu", "1a", 0, 0, 0], ["Cu", "1b", 0.5, 0.5, 0], ["Cu", "2g", 0, 0.5, 0.6365], ["Zn", "1c", 0.5, 0.5, 0.5], ["Si", "1d", 0, 0, 0.5], ["Si", "2g", 0, 0.5, 0.8678]], "relaxed_in": "r²SCAN", "starting_structure": "a calculated one from the Alexandria database"}, "ground_state": {"method": "r²SCAN", "program": "our DFT code", "energy_above_hull_meV_per_atom": 9, "magnetic_order": "none"}, "notes_on_the_results": {"notes": ["Within 1.5 eV of the Fermi level the density of states, per eV and atom and averaged over about 0.1 eV, is highest (0.56) at −1.20 eV. Within 1.5 eV of the Fermi level it is lowest (0.16) at +1.10 eV."]}, "run_times": {"this_property": ["Our DFT code, r²SCAN single point with density of states (10 atoms, 324 k-points, 2,023-point k-mesh for the density of states): 21 s on 16 vCPUs (AMD EPYC)."]}}